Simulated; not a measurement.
{"title": "A matched pair for the selective deposition of Mo: MoCl₅, with EtI as the inhibitor, on W(110) and on Si₃N₄", "precursor": "MoCl₅ [molybdenum pentachloride]", "inhibitor": "EtI [iodoethane]", "series": ["Selective deposition: each precursor, after EtI [iodoethane], on two surfaces. The first is bare W(110), and the second is amorphous Si₃N₄ with 4.3 NH₂ and 4.3 NH per nm²", "Selective deposition: MoCl₅ [molybdenum pentachloride], after each inhibitor, on two surfaces. The first is bare W(110), and the second is amorphous Si₃N₄ with 4.3 NH₂ and 4.3 NH per nm²"], "method": "Plane-wave PAW DFT, on periodic slabs. Learned potentials quenched any glass and proposed the poses and paths, and r²SCAN+rVV10 refined the lowest, so it gives the structures, bond lengths and charges. The other functionals' energies are single points on those structures, with hybrids only where the slab has a gap. A lower pose or path may exist, and only a few sorts of first reaction were searched. On a layer those were up to three sorts at what is left of the surface, and one attack on the inhibitor.", "known_errors": "Such calculations failed our test of whether they predict a measured selectivity. A kinetic rule, which we fixed beforehand, turned their energies into a call of growth on one surface, on the other, or with no selectivity. It was right for 22 of 50 published cases (44%), where always saying “no selectivity” is right for 25. Of the 25 selective cases it got 6 and had 3 backwards, and it called 9 of the other 25 selective. Where all the functionals agreed it was right for 19 of 38. On 24 further cases it got 11, as does that same guess. This tests the slabs, the energies and that rule together, and says nothing of any one energy's accuracy. The simpler comparisons of rates that are given here weren't tested themselves, and neither they nor the methods' agreement should be read as a forecast of whether or where a film grows. Each surface is one small, ideal patch, which is taken to stay as it is. A rate is that of the most reactive site that was found, however scarce, so a face with few such sites can seem as reactive as one with many. Steps, grain boundaries, dirt, later reactions, the precursor's decomposition in the gas and the growth of nuclei are left out, so a ratio of first steps' rates isn't a film's selectivity. This method's transition states missed our check against measurements: r²SCAN+rVV10 put 18 of 19, mostly of small molecules on silicon and metals, lower against the gas than experiments do, and was off by 0.38 eV on average (76% of their mean size, or 3.7 decades in a rate at 250 °C), and rev-vdW-DF2 by 0.30 eV (59%). A second check judged r²SCAN+rVV10's mean errors by pass marks that we fixed beforehand. Its measurements are mostly of small molecules, and its desorptions mostly of weakly bound ones, near 200 K. The 55 free-energy barriers to desorption from metals were 22% off, mostly too high, which passes, but is no better than guessing one value for all (rev-vdW-DF2 was 30% off, mostly too low, and misses). Without Au and Ag r²SCAN+rVV10's error is 32%, which would miss. The 31 on bare oxides and graphite were 18% off, which passes (rev-vdW-DF2 was 29% off, and misses). The 20 prefactors of desorption were 1.5 decades off, mostly too high, which only just passes, but is no better than guessing one value for all. The 16 free-energy barriers to a first reaction on metals were 26% off, mostly too low, which misses (rev-vdW-DF2 was 26% off, mostly too low, and misses). The 14 free-energy barriers to a layer's decomposition on metals were 51% off, mostly too high, which misses, and is no better than guessing one value for all (rev-vdW-DF2 was 50% off, and misses). The worst was four times too high, in a perfect layer that left its fragments no free site, and 3 more layers gave no value. The 10 chances that a precursor reacts at a collision were 4.2 decades off, too high in 8, which misses, and is no better than guessing one value for all (rev-vdW-DF2 was 4.0 decades off, too high in 8, and misses). About half of those references are our estimates from the dose that saturates a face, whereas the calculation is for its best site. The 12 chances that H₂ or CH₄ reacts at a collision with a metal were 1.6 decades off, too high in 12, which passes (rev-vdW-DF2 was 1.0 decades off, too high in 10, and passes). The 43 full layers' densities were 27% off, which misses. On metals the outcome was right for 42 of 43 molecules that react on heating, and 18 of 27 that leave whole, which misses. Another 5 of its slowest cases hadn't ended. No rate was checked for a precursor of Mo, Ru or Hf, on a native oxide, or for any precursor on a layer. The Si₃N₄ slab isn't in its lowest form. The values here count from the slab as it was prepared, unless they say otherwise.", "definitions": "Energies are electronic ones, in eV, with no zero-point term. A binding energy, a top and a reaction energy count from the surface and the molecule apart, and are negative where they lie lower. A reaction's top is its highest saddle, or what stands in for one, and its products may lie higher still. Its barrier is that top above the whole molecule's bound state, as it's given. No barrier was searched between that state and the gas or a path's start, so the desorption barrier is taken as the binding's size. A reaction's values are those of the site where its path was followed, and its product may lie lower at another. A table of the fastest reaction's rates takes each method's own fastest at each temperature. But on a layer each reaction's way in from the gas was followed too, and gives the top where it's the harder step. A star marks what is bound to the surface, and ·H a molecule or ligand that has taken up a hydrogen.", "rates": {"about": "Rates are by transition-state theory, from each named method's energies on r²SCAN+rVV10's structures, with a value for each temperature. The spread is the range of the methods' logarithms. rev-vdW-DF2 and optB88-vdW are close kin, so their agreement shows little. Gases are ideal, with their translation, rigid rotation, symmetry number and spin. Calculated vibrations are r²SCAN+rVV10's harmonic ones, of the whole molecule and of the surface's light atoms that it engages. A small imaginary one counts as real, and any under 50 cm⁻¹ is raised to that. Vibrations from the clean face are r²SCAN+rVV10's harmonic ones for the same sort of state without the inhibitor, so they leave out any entropy that crowding takes. Estimated vibrations come from a rule of ours, which turns a gas's rigid motions into soft vibrations and is fitted to calculated ones, so their prefactors are only typical ones. On 919 calculated states, most of them outside that fit, it misses the free energy's thermal part by 12% on average (about 13-fold in a rate at 280 °C), and by far more with bulky ligands, so it's shifted to match a like calculated state where there is one. Every site is taken to cover 0.2 nm², to match the calculated one, to ignore its neighbours and to trap each molecule that strikes it while it's empty. Desorption follows from that by detailed balance. “At once” marks a constant over kT/h, about 10¹³ s⁻¹, where this theory fails and no spread is given. A reaction's rate is how fast an unreacted site is converted for good, if that were its only reaction. A product can fall back until its by-product leaves, or until a further step uses it up, which is assumed to take a second. Only the time that a site spends unreacted is counted, so a rate can exceed that step's. An H atom that splits off an arriving molecule on a metal is assumed not to return. The rate includes the wait for a molecule, so it can't exceed the collisions, and methods that all reach that limit may still differ on the barrier. Tunnelling, other conformers and a weakly bound molecule's free gliding are left out, so the spread isn't the whole error. These are single steps on an ideal face, and not rates of growth.", "celsius": [250, 400, 550], "pressures_Pa": {"inhibitor": 100}}, "surfaces": {"W(110)": {"is": "bare W(110)", "work_function_eV": {"r²SCAN+rVV10": 4.99}}, "Si₃N₄": {"is": "amorphous Si₃N₄ with 4.3 NH₂ and 4.3 NH per nm²", "note": "This is one patch of 1.2 nm² of one glass, whose sites differ from each other and from other patches'. Its top has tetrahedra that share an edge, which may be unusually reactive.", "slab's_band_edges_from_the_vacuum_eV": {"r²SCAN+rVV10": {"highest_filled": -4.53, "lowest_empty": -0.76}, "HSE06-D3(BJ)": {"highest_filled": -5.15, "lowest_empty": -0.75}}}}, "precursor_on_the_clean_surfaces": {"W(110)": {"doubts": ["Some of these results are doubtful; see the notes after them."], "whole_molecule": {"held_by": "4 bonds between its Mo and the face's W and 6 bonds between its Cl and the face's W", "shortest_distances_Å": {"its Mo to the face's W": 2.74, "its Cl to the face's W": 2.42}, "its_most_stretched_bond": "Mo–Cl, by 18%", "bader_charge_of_the_bound_molecule_e": -1.73, "binding_energy_eV": {"r²SCAN+rVV10": -6.79, "rev-vdW-DF2": -6.19, "optB88-vdW": -6.05, "spread": "0.74 eV (11%)"}, "vibrations": "calculated", "desorption": {"log10_prefactor_per_second_at_400_C": 18.0, "log10_rate_constant_per_second": {"r²SCAN+rVV10": [-46.1, -31.8, -22.7], "rev-vdW-DF2": [-40.3, -27.3, -19.1], "optB88-vdW": [-39.0, -26.3, -18.2], "spread": [7.1, 5.5, 4.5]}}}, "fastest_reaction_by_r²SCAN+rVV10_at_400_C": {"equation": "MoCl₅ → MoCl₄* + Cl*", "doubts": ["Some of these results are doubtful; see the notes after them."], "sort": "scission of its Mo–Cl bond", "lengths_at_its_top_Å": {"Mo–Cl, parting": 2.69}, "bader_charge_of_the_gas's_atoms_at_its_end_e": -1.92, "vibrations": "calculated", "log10_prefactor_per_second_at_400_C": 12.5, "notes_on_the_results": {"doubts": ["By r²SCAN+rVV10 at 400 °C its product mostly falls back, so its rate rests on the assumed further step, and would be higher if that is quicker, as when its parts move apart on the metal or one of them desorbs."]}}, "notes_on_the_results": {"doubts": ["The search for poses also met a reacted state (MoCl₅ → MoCl₃* + Cl* + Cl*) at about -7.4 eV in r²SCAN+rVV10, below the bound molecule and every product on the surface that is given. No path to it is given, so the molecule may be held more firmly than these values and rates suggest."]}}, "Si₃N₄": {"cell": "1.16 nm², 105 atoms before the gas, 1×1 k-points and 510 eV", "doubts": ["Some of these results are doubtful; see the notes after them."], "whole_molecule": {"held_by": "1 bond between its Mo and the face's N and 2 hydrogen bonds between its Cl and the face's H", "shortest_distances_Å": {"its Mo to the face's N": 1.88, "its Cl to the face's H": 2.08}, "its_most_stretched_bond": "Mo–Cl, by 10%", "bader_charge_of_the_bound_molecule_e": -0.68, "binding_energy_eV": {"r²SCAN+rVV10": -2.49, "rev-vdW-DF2": -2.27, "optB88-vdW": -2.47, "HSE06-D3(BJ)": -2.83, "spread": "0.56 eV (22%)"}, "vibrations": "calculated", "desorption": {"log10_prefactor_per_second_at_400_C": 18.3, "log10_rate_constant_per_second": {"r²SCAN+rVV10": [-4.3, 0.8, 3.9], "rev-vdW-DF2": [-2.2, 2.4], "optB88-vdW": [-4.1, 0.9, 4.1], "HSE06-D3(BJ)": [-7.5, -1.8]}}}, "fastest_reaction_by_r²SCAN+rVV10_at_400_C": {"equation": "N–H* + MoCl₅ → N–MoCl₄* + HCl", "sort": "exchange of its Cl with the face's N–H", "lengths_at_its_top_Å": {"N–H, parting": 3.25, "Mo–Cl, parting": 3.53, "Mo–N, forming": 1.92}, "vibrations": "calculated", "log10_prefactor_per_second_at_400_C": 12.4, "notes_on_the_results": {"doubts": ["At its path's end the HCl has given its proton to another atom, so its desorption energy includes its forming again."]}}, "other_reactions": [{"equation": "MoCl₅ → MoCl₅*, with new covalent bonds", "notes_on_the_results": {"doubts": ["At 400 °C its product mostly falls back."]}}], "notes_on_the_results": {"doubts": ["One of the face's protons moved to, or well towards, another atom under the bound molecule. The binding includes that, and no barrier to it was searched for."]}}}, "inhibitor_on_the_clean_surfaces": {"W(110)": {"whole_molecule": {"held_by": "2 bonds between its I and the face's W", "shortest_distances_Å": {"its I to the face's W": 2.81}, "its_most_stretched_bond": "C–I, by 4%", "bader_charge_of_the_bound_molecule_e": -0.06, "binding_energy_eV": {"r²SCAN+rVV10": -1.55, "rev-vdW-DF2": -1.33}, "vibrations": "calculated", "desorption": {"log10_prefactor_per_second_at_400_C": 16.0, "log10_rate_constant_per_second": {"r²SCAN+rVV10": [2.2, 5.3, 7.2], "rev-vdW-DF2": [4.3, 6.9, 8.6], "optB88-vdW": [4.6, 7.2, 8.8], "spread": [2.4]}}}, "fastest_reaction_by_r²SCAN+rVV10_at_400_C": {"equation": "EtI → C₂H₅* + I*", "sort": "a reaction in which its C–I bond parts", "lengths_at_its_top_Å": {"C–I, parting": 2.63}, "bader_charge_of_the_gas's_atoms_at_its_end_e": -1.0, "reaction_energy_eV": {"r²SCAN+rVV10": -3.79, "rev-vdW-DF2": -3.28, "optB88-vdW": -3.1, "spread": "0.69 eV (18%)"}, "vibrations": "calculated and estimated", "log10_prefactor_per_second_at_400_C": 13.6}, "other_reactions": [{"equation": "EtI → C₂H₄* + I* + H*, in which further bonds part too (one of its paths)", "r²SCAN+rVV10": {"reaction_energy_eV": -4.61}, "notes_on_the_results": {"doubts": ["Bonds other than its own changed too, and the energies include that."]}}, {"equation": "EtI → C₂H₄* + I* + H*, in which further bonds part too (one of its paths)", "r²SCAN+rVV10": {"reaction_energy_eV": -4.61}, "notes_on_the_results": {"doubts": ["Bonds other than its own changed too, and the energies include that."]}}]}, "Si₃N₄": {"cell": "1.16 nm², 105 atoms before the gas, 1×1 k-points and 510 eV", "whole_molecule": {"held_by": "no bond or hydrogen bond, going by distances", "shortest_distances_Å": {"its I to the face's H": 2.89}, "bader_charge_of_the_bound_molecule_e": -0.01, "binding_energy_eV": {"r²SCAN+rVV10": -0.6, "rev-vdW-DF2": -0.52, "optB88-vdW": -0.65, "HSE06-D3(BJ)": -0.71, "ωB97M-V": -0.62, "spread": "0.19 eV (32%)"}, "vibrations": "calculated", "desorption": {"log10_prefactor_per_second_at_400_C": 16.1, "log10_rate_constant_per_second": {"r²SCAN+rVV10": [11.7, 12.7, "at once"], "rev-vdW-DF2": [12.4, "at once", "at once"], "optB88-vdW": [11.1, 12.3, 13.0], "HSE06-D3(BJ)": [10.6, 11.9, 12.6], "ωB97M-V": [11.4, 12.5, 13.2], "spread": [1.8, null, null]}}}, "fastest_reaction_by_r²SCAN+rVV10_at_400_C": {"equation": "N–H* + EtI → N–C₂H₅* + HI", "sort": "exchange of its I with the face's N–H", "lengths_at_its_top_Å": {"N–H, parting": 1.01, "C–I, parting": 2.81, "H–I, forming": 2.98, "C–N, forming": 2.2}, "reaction_energy_with_the_by_product_in_the_gas_eV": {"r²SCAN+rVV10": 0.26, "rev-vdW-DF2": 0.22, "optB88-vdW": 0.2, "HSE06-D3(BJ)": 0.2, "ωB97M-V": 0.18, "spread": "0.08 eV (31%)"}, "vibrations": "calculated", "log10_prefactor_per_second_at_400_C": 12.7}}}, "inhibitor_layers": {"W(110)": {"form": "a layer of C₂H₄ and I from EtI, held by C–W bonds (EtI → C₂H₄* + I* + ½ H₂)", "doubts": ["Some of these results are doubtful; see the notes after them."], "molecules_in_the_cell": 4, "molecules_per_nm2": 2.7, "height_Å": 2.7, "bonds_to_the_face_of_its_largest_fragment": {"C–W": {"for_each_molecule": 4.0, "mean_Å": 2.34}}, "share_of_the_face_hidden_from_above": 0.81, "widest_opening_from_above_Å": 1.7, "widest_opening_with_one_missing_Å": 4.5, "energy_of_adding_the_first_eV": {"r²SCAN+rVV10": -3.46, "rev-vdW-DF2": -3.06, "optB88-vdW": -2.9, "spread": "0.56 eV (16%)"}, "notes_on_the_results": {"doubts": ["A lone molecule's first product reacted further as DFT relaxed it, and the layer is of what it became. In a crowded layer that might not happen."]}}, "Si₃N₄": {"form": "a layer of C₂H₅ from EtI, held by C–N bonds, in place of some of the face's H (EtI + H* → C₂H₅* + HI)", "molecules_in_the_cell": 6, "height_Å": 2.8, "bonds_to_the_face": {"C–N": {"for_each_molecule": 1.0, "mean_Å": 1.46}}, "share_of_the_face_hidden_from_above": 0.79, "widest_opening_from_above_Å": 2.7, "widest_opening_with_one_missing_Å": 3.1, "face's_protons_left_in_the_cell": {"N–H": 9}, "energy_of_adding_the_first_eV": {"r²SCAN+rVV10": 0.18, "rev-vdW-DF2": 0.14, "optB88-vdW": 0.08, "HSE06-D3(BJ)": 0.11, "ωB97M-V": 0.08, "spread": "0.10 eV (56%)"}, "notes_on_the_results": {"doubts": ["By r²SCAN+rVV10 this form wouldn't be taken up in 100 s at 100 Pa and then stay for a second, between 100 and 300 °C, so the layer may not form.", "At 200 °C, with the inhibitor at 100 Pa and what it gives off at 0.1 Pa, this layer's free energy is about 0.3 eV a cell above that of a layer of 1 molecule, by r²SCAN+rVV10 and a lone molecule's thermal terms. So it would fill only with more of the inhibitor, or less of that gas."]}}}, "precursor_on_a_full_layer": {"W(110)": {"doubts": ["Some of these results are doubtful; see the notes after them."], "not_searched": ["The products of scission of its Mo–Cl bond didn't keep their bonds as DFT relaxed them."], "whole_molecule": {"held_by": "the charge that it has traded with the surface, with no bond or hydrogen bond, going by distances", "shortest_distances_Å": {"its Cl to an inhibitor's H": 2.5}, "height_of_its_Mo_above_the_undisturbed_layer's_highest_heavy_atom_Å": 2.7, "binding_energy_eV": {"r²SCAN+rVV10": -1.76, "rev-vdW-DF2": -1.37, "optB88-vdW": -1.58, "spread": "0.39 eV (22%)"}, "vibrations": "estimated", "desorption": {"log10_prefactor_per_second_at_400_C": 16.8, "log10_rate_constant_per_second": {"r²SCAN+rVV10": [1.2, 4.7, 6.9], "rev-vdW-DF2": [5.0, 7.7, 9.3], "optB88-vdW": [3.0, 6.1, 8.1], "spread": [3.8, 3.0, 2.4]}}}, "other_reactions": [{"equation": "[I]* + MoCl₅ → Cl* + [I]MoCl₄, where the inhibitor's group is in square brackets", "doubts": ["Some of these results are doubtful; see the notes after them."], "r²SCAN+rVV10": {"reaction_energy_with_the_by_product_in_the_gas_eV": 0.29}, "notes_on_the_results": {"doubts": ["No barrier was found.", "That nothing hinders its way from the gas is the learned potential's finding alone.", "The surface without what leaves was built afresh from the undisturbed layer, which gave a lower form than the search's own. No path to that form was searched."]}}], "notes_on_the_results": {"doubts": ["The whole precursor binds more strongly once it has entered between the inhibitors, which is listed as a reaction.", "The bound precursor is partly or wholly an ion, with no bond to the face or the layer. Such ions repel, so this binding holds only for about one to a cell, and doesn't show that they would fill the sites. No hybrid checked that transfer of charge, which semilocal functionals tend to overstate."]}}, "Si₃N₄": "It wasn't calculated, since this layer isn't shown to stay at any of these temperatures, by any of the methods."}, "precursor_on_a_layer_with_one_molecule_missing": {"W(110)": {"doubts": ["Some of these results are doubtful; see the notes after them."], "not_searched": ["No further reaction was searched, since in the learned potential the precursor reacts freely with the face itself."], "whole_molecule": {"held_by": "bonding of its Mo to the face's W and bonding of its Cl to the face's W", "shortest_distances_Å": {"its Cl to the face's W": 2.43, "its Mo to the face's W": 2.55}, "height_of_its_Mo_above_the_undisturbed_layer's_highest_heavy_atom_Å": 0.0, "bader_charge_of_the_bound_molecule_e": -1.75, "binding_energy_eV": {"r²SCAN+rVV10": -5.86, "rev-vdW-DF2": -5.39, "optB88-vdW": -5.43, "spread": "0.47 eV (8%)"}, "vibrations": "estimated", "desorption": {"log10_prefactor_per_second_at_400_C": 18.7, "log10_rate_constant_per_second": {"r²SCAN+rVV10": [-37.0, -24.6, -16.7], "rev-vdW-DF2": [-32.5, -21.1, -13.9], "optB88-vdW": [-32.8, -21.3, -14.1], "spread": [4.5, 3.5, 2.8]}}}, "fastest_reaction_by_r²SCAN+rVV10_at_400_C": {"equation": "MoCl₅ → MoCl₄* + Cl*", "doubts": ["Some of these results are doubtful; see the notes after them."], "sort": "scission of its Mo–Cl bond", "lengths_at_its_top_Å": {"Mo–Cl, parting": 3.16}, "reaction_energy_eV": {"r²SCAN+rVV10": -5.73, "rev-vdW-DF2": -5.33, "optB88-vdW": -5.3, "spread": "0.43 eV (8%)"}, "vibrations": "from the clean face and estimated", "log10_prefactor_per_second_at_400_C": 13.2, "notes_on_the_results": {"doubts": ["By r²SCAN+rVV10 at 400 °C its product mostly falls back, so its rate rests on the assumed further step, and would be higher if that is quicker, as when its parts move apart on the metal or one of them desorbs.", "Its saddle wasn't followed down to the reactants and the products.", "The search met a form of the layer that lies 0.28 eV below the one that it was given, and its energies count from that.", "The search moved inhibitors by up to 2.6 Å across the face, and the energies include that. No barrier to those moves was calculated, so the layer may block more than this shows."]}}, "notes_on_the_results": {"doubts": ["The search met a form of the layer that lies 0.28 eV below the one that it was given, and its energies count from that.", "The search moved inhibitors by up to 3.2 Å across the face, and the energies include that. No barrier to those moves was calculated, so the layer may block more than this shows."]}}, "Si₃N₄": "It wasn't calculated, since this layer isn't shown to stay at any of these temperatures, by any of the methods."}, "comparison": {"about": "These are calculated steps on ideal slabs, and no forecast of whether or where a film grows, even where the methods agree. A rule that we built on such steps called 22 of 50 published cases of selective deposition rightly (44%), where always saying “no selectivity” gets 25. What follows comes from the same states as the rates above. The precursor's uptake is how often an empty site gains it for at least a second. Where the bound molecule stays that long, every collision is assumed to count, less any that a calculated saddle before that state turns back. Otherwise it's the collisions times the chance of its likeliest reaction that leaves its central atom there. It has a range where a product can fall back or carry that atom off, or where the whole molecule, if it ignored its neighbours, would fill most sites but leaves within a second, as the further step that uses that state up takes a second or no time. Where r²SCAN+rVV10 has a by-product leave within that second, its calculated exit is the further step, and gives no range. By our own criterion the inhibitor stays where a lone molecule takes the layer's form within 100 s at 100 Pa, and then can't return to the gas within a second. A form that loses an H to a metal, or an acidic one to a bare metallic nitride's N or a metal's adsorbed O (whose hop to the metal is assumed), stays instead unless it's over 0.2 eV uphill in free energy, with that H adsorbed or gone as H₂ at 0.1 Pa, and always where we lack the H's energy. The layer is then taken to be complete, unless heat removes one of its molecules, or takes one over the top of a scission on a metal (other than a β hydrogen's), within a second, which may only thin it, and the precursor then has no rate. Nor has it where a form that wouldn't last crosses such a top, or loses one of two fragments other than H, sooner than it returns to the gas. Otherwise, where no form stays the surface is taken to be clean, though a few molecules may still break there, and where only another form does, whose layer wasn't calculated, the precursor has no rate. A layer is full by our own cut-off on what a further molecule gains, and a missing molecule's site is as it was before the inhibitor came. Further bonds, cross-links and reactions of a molecule's leftover ligands are left out, and only a few sorts of loss were searched. A form that has given off a by-product is assumed not to return, though on a hydroxylated oxide it might, by taking a neighbouring OH's proton.", "the_inhibitor's_fate": {"W(110)": {"note": "These leave out its decomposition, which has no calculated rate.", "r²SCAN+rVV10": ["stays as fragments unless it decomposes", "stays as fragments unless it decomposes", "stays as fragments unless it decomposes"], "rev-vdW-DF2": ["stays as fragments unless it decomposes", "stays as fragments unless it decomposes", "stays as fragments unless it decomposes"], "optB88-vdW": ["stays as fragments unless it decomposes", "stays as fragments unless it decomposes", "stays as fragments unless it decomposes"]}, "Si₃N₄": {"r²SCAN+rVV10": ["reacts too slowly to stay", "reacts too slowly to stay", "reacts too slowly to stay"], "rev-vdW-DF2": ["reacts too slowly to stay", "reacts too slowly to stay", "reacts too slowly to stay"], "optB88-vdW": ["reacts too slowly to stay", "reacts too slowly to stay", "reacts too slowly to stay"], "HSE06-D3(BJ)": ["reacts too slowly to stay", "reacts too slowly to stay", "reacts too slowly to stay"], "ωB97M-V": ["reacts too slowly to stay", "reacts too slowly to stay", "reacts too slowly to stay"]}}, "log10_of_the_precursor's_uptake_on_W(110)_over_that_on_Si₃N₄": {"without the inhibitor": {"r²SCAN+rVV10": [0.0, 0.1, 0.5], "rev-vdW-DF2": [0.0, 0.5, "0.4 to 1.4"], "optB88-vdW": [0.0, 0.0]}}, "at_400_C": {"the inhibitor": "By r²SCAN+rVV10, on W(110) the inhibitor stays as fragments unless it decomposes, and on Si₃N₄ it reacts too slowly to stay. On W(110) the layer is of what a lone molecule went on to become (EtI → C₂H₄* + I* + ½ H₂) after scission of its C–I bond, which might not happen in a crowd. On W(110) no rate is given for the layer's loss by heat or H₂. On Si₃N₄ the inhibitor would react in about 10^4.0 s, so a longer dose or a slightly lower barrier would leave some of it.", "without the inhibitor": "By r²SCAN+rVV10, on W(110) the precursor binds by 6.8 eV and stays, and is assumed to be taken up at every collision, which is an upper limit, as any barrier on its way in is left out. On Si₃N₄ the precursor is taken up by reacting (N–H* + MoCl₅ → N–MoCl₄* + HCl), at about 10^4 s⁻¹. On Si₃N₄ that uptake is an empty site's, but most sites hold the whole molecule, and so react at about 10^2 s⁻¹. Its calculated uptake is within tenfold on the two by all 3 methods. It's over 1 s⁻¹ on both by all 3 methods."}}, "run_times": {"about": "Measured hours of all the calculations that this pair draws on, most of which other records share. A card is a GPU.", "programs": ["dft", "dft", "PET-MAD-S 1.6.0", "simple-dftd3 1.7"], "r²SCAN+rVV10": {"core_hours": 923.57}, "rev-vdW-DF2": {"core_hours": 94.69}, "optB88-vdW": {"core_hours": 72.2}, "HSE06-D3(BJ)": {"core_hours": 9.94, "card_hours": 0.07}, "ωB97M-V": {"core_hours": 28.25, "card_hours": 0.01}, "searches, and other runs": {"core_hours": 241.04, "card_hours": 0.16}}}